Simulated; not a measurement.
{"formula": "Cs2WI2Cl4", "space_group": "I4/mmm", "property": "Bader charges", "method": {"name": "r²SCAN+U+rVV10 (U = 3 eV on W), with Bader's analysis of the density", "program": "our DFT code", "known_error": "In our tests on over 100 crystals, our DFT code's and VASP's mean charges of an element differed by 0.01 e in the median, and by about 0.3 e at most, in perchlorates, where our DFT code's match a calculation with all the electrons."}, "notes": ["A Bader charge is not an oxidation state: in a salt it's usually smaller, and in an alloy it also counts how the atoms share the space.", "Our own script averages the atoms' charges, and gives any maximum of the density on a bond between two like atoms of a non-metal or metalloid to those atoms.", "The values leave out spin–orbit coupling.", "The remaining notes are on the crystal's structure and ground state.", "The magnetic orders were compared without spin–orbit coupling, which is strong on W, and can change which is lowest.", "r²SCAN+U+rVV10 can choose the wrong magnetic order, or give one to a crystal that really has none."], "caution": "The crystal's structure or ground state is in some doubt; see the notes after the results.", "structure": {"cell": {"a": 7.743, "c": 10.287}, "sites": [["Cs", "4d", 0, 0.5, 0.25], ["W", "2a", 0, 0, 0], ["I", "4e", 0, 0, 0.2725], ["Cl", "8h", 0.218, 0.218, 0]], "relaxed_in": "r²SCAN+U+rVV10 (U = 3 eV on W)", "starting_structure": "a calculated one from the Alexandria database"}, "values": {"mean_charges_e": {"Cs": 0.86, "W": 1.92, "I": -0.51, "Cl": -0.66}, "mean_basin_volumes_Å3": {"Cs": 37.9, "W": 14.1, "I": 45.9, "Cl": 31.6}}, "ground_state": {"method": "r²SCAN+U+rVV10", "program": "our DFT code", "energy_above_hull_meV_per_atom": 11, "magnetic_order": "antiferromagnetic"}, "notes_on_the_results": {"notes": ["The remaining notes are on the crystal's structure and ground state.", "The gap in r²SCAN+U+rVV10 may be too narrow, but a U on Mo or W can also open a gap in a crystal that is really a metal."]}, "run_times": {"this_property": ["Our DFT code, r²SCAN+U+rVV10 single point with Bader charges (18 atoms, 64 k-points, spin-polarised): 42 s on 16 vCPUs (Intel Xeon)."]}}